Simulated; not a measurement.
{"material": "amorphous MgO on InAlAs₂", "family": "amorphous insulators on silicon, germanium and other cubic channels", "design": {"channel": "InAlAs2", "host": "Mg", "guest": null, "share": 0.4, "nitrogen": 0}, "what": "one periodic stack of amorphous MgO and InAlAs₂(001), with two interfaces", "formula": "Al24In24Mg91As40O103", "method": "A stack is periodic, with two abrupt interfaces on InAlAs₂(001), and has no native oxide, interlayer, hydrogen or fixed charge. Both of the channel's faces end in Al and In. The insulator has just enough extra anions to take the electrons of the faces' cut bonds. The channel is an unstrained, ordered cell of eight atoms, and not a random alloy. The insulator was melted and quenched between the faces by the learned potential PET-MAD, with every mass set to 25 u, under restraints that keep the channel whole, its back bonds free of anions, the anions apart and the film unpolarised. Then r²SCAN relaxed it for up to about eight steps at one k-point, with the channel's inner planes held, and lined up the two sides by the potentials at their atoms. The insulator's edges are medians over 6 cells of the glass alone, which PET-MAD quenched and r²SCAN relaxed. They are from PBE0 with 1/ε∞ of exact exchange, in one snapshot of PET-MAD's zero-point and 300 K vibrations. The channel's edges are HSE06's at r²SCAN's lattice, with the valence edge raised as spin–orbit coupling raises r²SCAN's. The code is our DFT code, but for the channel's lattice and spin–orbit shift and the glass's ε∞, which are VASP's.", "check_against_measurements": {"summary": "This method failed its check, against internal photoemission from one group on 12 channels and photoemission from seven groups on silicon. Between channels, a change in the insulator's conduction edge over the channel's valence edge was 0.68 eV off (root mean square), where 0.5 was allowed and predicting no change gives 0.70. A change of insulator was 0.69 eV off for electrons, against 0.64, and 0.87 for holes, against 0.92. Without silica, both were about twice as far off as predicting no change. Against internal photoemission, the conduction edges of insulators other than silica lay 0.5 eV too low on silicon, on average, and 0.5 eV too high on germanium. Barriers for holes were 0.7 eV too high on average, and Al₂O₃'s and HfO₂'s on silicon 0.9 to 2.3 eV too high. Nine of the alloy channels weren't compared, SiGe among them. The channel's gap, which the barrier for electrons subtracts, is unchecked, as are the density, the permittivity and the bonds.", "properties": {}}, "caveats": ["The potential feels no long-range field, and it sets where the ions near the interface end up, and so the interface's dipole. Melting eight pairs again in r²SCAN moved their mean barriers by up to 0.7 eV, and the standard errors leave that out.", "A stack has a gap if r²SCAN gives it over 0.3 eV at its one k-point. The others are averaged in, and the mean is unsound if they are the majority.", "By our own rule, a cell is partly crystallised if its cations' strongest Bragg peak is over half a perfect crystal's. Glassy ones have 0.15 to 0.4 of it, and some lie between.", "The hybrid's gaps of these glasses can miss those of real films by about 2 eV either way. Silica's is 9.9 eV against a measured 8.9 (Afanas'ev and Stesmans, 2000)."], "this_stack": {"electron_barrier_ev": 1.669, "hole_barrier_ev": 2.63, "r2scan_gap_at_one_k_point_ev": 1.781}, "mean_of_all_stacks": {"electron_barrier_ev": 1.332, "hole_barrier_ev": 2.968, "percent_with_a_gap": 100.0}, "partly_crystallised": false, "strongest_bragg_peak_of_the_cations": 0.173, "mean_atom_of_the_channel_faces": {"bonds_to_insulator_anions": 2.0, "bonds_to_insulator_cations": 0.688, "bonds_along_the_face": 0.0, "share_with_under_four_bonds": 0.062}, "largest_force_left_ev_angstrom": 0.102, "quench_ps": 13.8, "structure_from_learned_potential": {"lattice_angstrom": [[11.771, 0.0, 0.0], [0.0, 11.771, 0.0], [0.0, 0.0, 34.155]], "sites_fractional": [["Al", 0.055, 0.0527, 0.4458], ["In", 0.2826, 0.2718, 0.4196], ["Al", 0.0114, 0.5081, 0.4324], ["In", 0.2749, 0.8013, 0.427], ["Al", 0.513, 0.9999, 0.4343], ["In", 0.7773, 0.3111, 0.4319], ["Al", 0.466, 0.4955, 0.4411], ["In", 0.7673, 0.7567, 0.424], ["As", 0.1207, 0.3851, 0.3858], ["As", 0.4131, 0.1288, 0.3857], ["As", 0.1109, 0.9011, 0.3907], ["As", 0.3855, 0.6356, 0.3909], ["As", 0.6103, 0.3991, 0.3927], ["As", 0.8876, 0.1389, 0.3918], ["As", 0.6167, 0.8738, 0.3869], ["As", 0.9047, 0.6304, 0.3862], ["Al", 0.0002, 0.2519, 0.3451], ["In", 0.2583, 0.0098, 0.3451], ["Al", 0.0127, 0.7635, 0.3444], ["In", 0.2577, 0.5121, 0.3442], ["Al", 0.5148, 0.262, 0.3446], ["In", 0.7575, 0.011, 0.3458], ["Al", 0.5015, 0.7481, 0.3444], ["In", 0.7532, 0.5058, 0.345], ["As", 0.1142, 0.125, 0.3016], ["As", 0.3858, 0.375, 0.3016], ["As", 0.1142, 0.625, 0.3016], ["As", 0.3858, 0.875, 0.3016], ["As", 0.6142, 0.125, 0.3016], ["As", 0.8858, 0.375, 0.3016], ["As", 0.6142, 0.625, 0.3016], ["As", 0.8858, 0.875, 0.3016], ["Al", 0.0, 0.0, 0.2585], ["In", 0.25, 0.25, 0.2585], ["Al", 0.0, 0.5, 0.2585], ["In", 0.25, 0.75, 0.2585], ["Al", 0.5, 0.0, 0.2585], ["In", 0.75, 0.25, 0.2585], ["Al", 0.5, 0.5, 0.2585], ["In", 0.75, 0.75, 0.2585], ["As", 0.1142, 0.375, 0.2154], ["As", 0.3858, 0.125, 0.2154], ["As", 0.1142, 0.875, 0.2154], ["As", 0.3858, 0.625, 0.2154], ["As", 0.6142, 0.375, 0.2154], ["As", 0.8858, 0.125, 0.2154], ["As", 0.6142, 0.875, 0.2154], ["As", 0.8858, 0.625, 0.2154], ["Al", 0.0, 0.25, 0.1723], ["In", 0.25, 0.0, 0.1723], ["Al", 0.0, 0.75, 0.1723], ["In", 0.25, 0.5, 0.1723], ["Al", 0.5, 0.25, 0.1723], ["In", 0.75, 0.0, 0.1723], ["Al", 0.5, 0.75, 0.1723], ["In", 0.75, 0.5, 0.1723], ["As", 0.1142, 0.125, 0.1292], ["As", 0.3858, 0.375, 0.1292], ["As", 0.1142, 0.625, 0.1292], ["As", 0.3858, 0.875, 0.1292], ["As", 0.6142, 0.125, 0.1292], ["As", 0.8858, 0.375, 0.1292], ["As", 0.6142, 0.625, 0.1292], ["As", 0.8858, 0.875, 0.1292], ["Al", 0.9977, 0.9985, 0.0876], ["In", 0.2493, 0.2513, 0.0856], ["Al", 0.0023, 0.502, 0.0855], ["In", 0.2484, 0.7488, 0.0824], ["Al", 0.4942, 0.0031, 0.0858], ["In", 0.746, 0.2495, 0.0871], ["Al", 0.4964, 0.5076, 0.0846], ["In", 0.7493, 0.7479, 0.0843], ["As", 0.1237, 0.3866, 0.0427], ["As", 0.3712, 0.1155, 0.0398], ["As", 0.0887, 0.8655, 0.0417], ["As", 0.3922, 0.6336, 0.0358], ["As", 0.6044, 0.3695, 0.0437], ["As", 0.8854, 0.1258, 0.0455], ["As", 0.6178, 0.8885, 0.0435], ["As", 0.8813, 0.6149, 0.0395], ["Al", 0.9995, 0.2577, 0.0052], ["In", 0.189, 0.0233, 0.0031], ["Al", 0.9572, 0.7598, 0.9923], ["In", 0.2815, 0.4759, 0.9947], ["Al", 0.4785, 0.2576, 0.9999], ["In", 0.7768, 0.9868, 0.9999], ["Al", 0.5086, 0.7813, 0.9951], ["In", 0.77, 0.4529, 0.0025], ["Mg", 0.638, 0.7261, 0.8564], ["Mg", 0.44, 0.6627, 0.6366], ["Mg", 0.0234, 0.0095, 0.849], ["Mg", 0.5452, 0.0256, 0.9451], ["Mg", 0.76, 0.3106, 0.6196], ["Mg", 0.328, 0.9355, 0.9253], ["O", 0.2738, 0.5822, 0.7339], ["Mg", 0.4658, 0.9365, 0.6529], ["O", 0.8566, 0.5603, 0.6685], ["Mg", 0.3517, 0.0461, 0.7146], ["O", 0.6427, 0.3133, 0.8047], ["Mg", 0.1336, 0.23, 0.5547], ["Mg", 0.6471, 0.5875, 0.9246], ["Mg", 0.7729, 0.2475, 0.8352], ["O", 0.2185, 0.7248, 0.8039], ["Mg", 0.1596, 0.8372, 0.5243], ["Mg", 0.4737, 0.5385, 0.538], ["O", 0.1382, 0.2597, 0.8349], ["Mg", 0.0312, 0.9115, 0.5993], ["O", 0.2899, 0.688, 0.6586], ["Mg", 0.3837, 0.1043, 0.5549], ["Mg", 0.7042, 0.5972, 0.6476], ["Mg", 0.969, 0.6799, 0.6791], ["O", 0.5424, 0.0501, 0.6851], ["Mg", 0.169, 0.4453, 0.7372], ["Mg", 0.3646, 0.6214, 0.7806], ["Mg", 0.2426, 0.0731, 0.6374], ["O", 0.9161, 0.2933, 0.6488], ["O", 0.7653, 0.828, 0.8324], ["O", 0.5484, 0.1932, 0.96], ["O", 0.5567, 0.6079, 0.6761], ["O", 0.1131, 0.5355, 0.6209], ["Mg", 0.3998, 0.8548, 0.5021], ["O", 0.5455, 0.1194, 0.5438], ["O", 0.3859, 0.1942, 0.8192], ["O", 0.9273, 0.6525, 0.8215], ["O", 0.5101, 0.6033, 0.8886], ["Mg", 0.5209, 0.98, 0.8636], ["Mg", 0.0538, 0.5626, 0.9292], ["Mg", 0.1617, 0.2046, 0.7073], ["O", 0.2003, 0.014, 0.8368], ["Mg", 0.7848, 0.8746, 0.7314], ["Mg", 0.2234, 0.3995, 0.8153], ["Mg", 0.3386, 0.8974, 0.5892], ["Mg", 0.805, 0.095, 0.902], ["O", 0.2355, 0.2219, 0.9101], ["Mg", 0.2509, 0.0591, 0.4904], ["Mg", 0.5205, 0.4461, 0.6958], ["O", 0.7723, 0.7383, 0.4826], ["Mg", 0.2613, 0.163, 0.8578], ["O", 0.4575, 0.7399, 0.75], ["O", 0.7585, 0.6902, 0.8997], ["Mg", 0.4894, 0.2135, 0.6731], ["Mg", 0.6323, 0.3038, 0.923], ["O", 0.9959, 0.1264, 0.5614], ["O", 0.5038, 0.3193, 0.887], ["Mg", 0.0763, 0.7195, 0.8337], ["O", 0.7146, 0.0023, 0.941], ["O", 0.1674, 0.6855, 0.5543], ["Mg", 0.5953, 0.0846, 0.7401], ["Mg", 0.6856, 0.3199, 0.7466], ["Mg", 0.7499, 0.5795, 0.5744], ["O", 0.1081, 0.9661, 0.4849], ["Mg", 0.6167, 0.6975, 0.4994], ["Mg", 0.8623, 0.3671, 0.9249], ["Mg", 0.0358, 0.6603, 0.5904], ["O", 0.9014, 0.3566, 0.8297], ["Mg", 0.8113, 0.0653, 0.5768], ["Mg", 0.2786, 0.8504, 0.8395], ["Mg", 0.1118, 0.1186, 0.928], ["O", 0.3798, 0.3809, 0.4559], ["Mg", 0.9728, 0.0062, 0.5205], ["Mg", 0.5971, 0.7837, 0.5778], ["O", 0.844, 0.3872, 0.7388], ["O", 0.4297, 0.4674, 0.8015], ["O", 0.7151, 0.4449, 0.9427], ["Mg", 0.1868, 0.8221, 0.6575], ["Mg", 0.3254, 0.7544, 0.7117], ["O", 0.7742, 0.9305, 0.6783], ["Mg", 0.7869, 0.6993, 0.7951], ["O", 0.9244, 0.4015, 0.4527], ["O", 0.0734, 0.5654, 0.4739], ["O", 0.0142, 0.7793, 0.6362], ["O", 0.1905, 0.9286, 0.6121], ["Mg", 0.7023, 0.0818, 0.6728], ["Mg", 0.8895, 0.2358, 0.53], ["Mg", 0.598, 0.4807, 0.7952], ["O", 0.4513, 0.0322, 0.7578], ["O", 0.6711, 0.9494, 0.7653], ["O", 0.4161, 0.5547, 0.5949], ["O", 0.1781, 0.2167, 0.6103], ["Mg", 0.633, 0.2603, 0.5333], ["Mg", 0.4007, 0.2292, 0.9239], ["O", 0.6137, 0.6292, 0.5495], ["O", 0.2987, 0.4939, 0.5293], ["O", 0.641, 0.2027, 0.6386], ["O", 0.9062, 0.0066, 0.6204], ["O", 0.4073, 0.0491, 0.6094], ["O", 0.2917, 0.7836, 0.8965], ["O", 0.9792, 0.1148, 0.8929], ["O", 0.2112, 0.5162, 0.9407], ["O", 0.313, 0.1723, 0.6793], ["Mg", 0.741, 0.9828, 0.8172], ["Mg", 0.2119, 0.6093, 0.5033], ["O", 0.0907, 0.6201, 0.8778], ["O", 0.9963, 0.8543, 0.5461], ["Mg", 0.983, 0.4896, 0.5156], ["O", 0.6235, 0.035, 0.4644], ["Mg", 0.1476, 0.1922, 0.7833], ["Mg", 0.5387, 0.222, 0.841], ["O", 0.6362, 0.4893, 0.7376], ["Mg", 0.0363, 0.2752, 0.4683], ["O", 0.5503, 0.8387, 0.5223], ["O", 0.6391, 0.6343, 0.8073], ["Mg", 0.4438, 0.4636, 0.8636], ["Mg", 0.5101, 0.8842, 0.7746], ["O", 0.7619, 0.1627, 0.7239], ["O", 0.6464, 0.0895, 0.8493], ["O", 0.0578, 0.5697, 0.7083], ["Mg", 0.5193, 0.4234, 0.6036], ["Mg", 0.1115, 0.8183, 0.9163], ["Mg", 0.9919, 0.5059, 0.8425], ["O", 0.7721, 0.7046, 0.7368], ["O", 0.0886, 0.478, 0.7901], ["O", 0.3068, 0.953, 0.5353], ["Mg", 0.3622, 0.347, 0.5149], ["O", 0.7701, 0.2307, 0.5693], ["O", 0.7516, 0.2536, 0.4894], ["O", 0.2698, 0.7565, 0.4855], ["Mg", 0.7091, 0.8207, 0.9333], ["O", 0.9077, 0.6007, 0.5509], ["O", 0.7343, 0.7213, 0.6094], ["O", 0.0281, 0.3323, 0.5227], ["Mg", 0.8926, 0.2646, 0.7051], ["O", 0.0871, 0.161, 0.9817], ["O", 0.022, 0.8497, 0.8674], ["O", 0.038, 0.7115, 0.9538], ["O", 0.7733, 0.2549, 0.8954], ["O", 0.28, 0.1993, 0.5241], ["Mg", 0.2536, 0.5616, 0.5821], ["Mg", 0.9625, 0.3677, 0.7775], ["Mg", 0.9369, 0.9813, 0.6766], ["Mg", 0.005, 0.4462, 0.6577], ["O", 0.9, 0.3399, 0.98], ["O", 0.0793, 0.0766, 0.6751], ["O", 0.5262, 0.2805, 0.7272], ["O", 0.8416, 0.8369, 0.9757], ["O", 0.1747, 0.9659, 0.9421], ["Mg", 0.6315, 0.9848, 0.5233], ["O", 0.0123, 0.2218, 0.7473], ["Mg", 0.1891, 0.3811, 0.9052], ["O", 0.9504, 0.126, 0.4755], ["Mg", 0.2758, 0.3108, 0.6474], ["Mg", 0.5981, 0.658, 0.7332], ["O", 0.9404, 0.956, 0.7348], ["O", 0.5892, 0.7087, 0.9603], ["Mg", 0.7777, 0.0923, 0.4735], ["Mg", 0.894, 0.0977, 0.7602], ["O", 0.5782, 0.8503, 0.8922], ["O", 0.3268, 0.9107, 0.6834], ["O", 0.3845, 0.9464, 0.4537], ["O", 0.6758, 0.9635, 0.5917], ["Mg", 0.8033, 0.5372, 0.7225], ["Mg", 0.1981, 0.5605, 0.6734], ["Mg", 0.8773, 0.7555, 0.8665], ["Mg", 0.7786, 0.8729, 0.6255], ["O", 0.2132, 0.0696, 0.7513], ["Mg", 0.4112, 0.3018, 0.7718], ["O", 0.4671, 0.8136, 0.613], ["O", 0.8021, 0.0079, 0.5219], ["O", 0.0124, 0.4068, 0.9015], ["Mg", 0.1334, 0.6647, 0.7515], ["Mg", 0.253, 0.61, 0.8907], ["O", 0.4393, 0.3655, 0.6514], ["O", 0.5141, 0.5806, 0.4781], ["O", 0.6875, 0.462, 0.6118], ["O", 0.2468, 0.316, 0.7621], ["Mg", 0.9971, 0.2652, 0.8644], ["Mg", 0.3376, 0.0424, 0.797], ["O", 0.4254, 0.059, 0.9046], ["Mg", 0.4675, 0.748, 0.9152], ["O", 0.1608, 0.1636, 0.4499], ["O", 0.8793, 0.0865, 0.8173], ["Mg", 0.5743, 0.095, 0.5997], ["O", 0.4237, 0.9111, 0.8237], ["Mg", 0.0141, 0.1636, 0.624], ["O", 0.3808, 0.3393, 0.9738], ["O", 0.1594, 0.3758, 0.6832], ["O", 0.509, 0.3702, 0.5457], ["Mg", 0.8845, 0.7499, 0.5243], ["O", 0.1433, 0.7993, 0.7161], ["O", 0.4417, 0.8797, 0.9632], ["O", 0.2786, 0.4625, 0.8653], ["Mg", 0.1092, 0.9563, 0.7297]]}, "structure_after_r2scan": {"lattice_angstrom": [[11.771, 0.0, 0.0], [0.0, 11.771, 0.0], [0.0, 0.0, 34.155]], "sites_fractional": [["Al", 0.0564, 0.0413, 0.4468], ["In", 0.2796, 0.2629, 0.4208], ["Al", 0.0102, 0.499, 0.4334], ["In", 0.273, 0.7936, 0.4285], ["Al", 0.5113, 0.9914, 0.4352], ["In", 0.7764, 0.3011, 0.4338], ["Al", 0.4652, 0.4857, 0.4416], ["In", 0.7666, 0.7514, 0.4251], ["As", 0.1213, 0.3794, 0.3864], ["As", 0.4122, 0.1233, 0.3865], ["As", 0.1104, 0.8931, 0.3912], ["As", 0.3864, 0.6309, 0.3917], ["As", 0.6109, 0.3907, 0.3933], ["As", 0.8886, 0.1353, 0.3921], ["As", 0.6161, 0.868, 0.3874], ["As", 0.9055, 0.6263, 0.3871], ["Al", 0.9992, 0.2502, 0.3454], ["In", 0.2556, 0.0061, 0.346], ["Al", 0.0103, 0.7602, 0.3445], ["In", 0.2566, 0.5101, 0.3448], ["Al", 0.5125, 0.2586, 0.3451], ["In", 0.7565, 0.0084, 0.3469], ["Al", 0.4996, 0.7451, 0.3446], ["In", 0.7515, 0.5034, 0.3462], ["As", 0.1142, 0.125, 0.3016], ["As", 0.3858, 0.375, 0.3016], ["As", 0.1142, 0.625, 0.3016], ["As", 0.3858, 0.875, 0.3016], ["As", 0.6142, 0.125, 0.3016], ["As", 0.8858, 0.375, 0.3016], ["As", 0.6142, 0.625, 0.3016], ["As", 0.8858, 0.875, 0.3016], ["Al", 0.0, 0.0, 0.2585], ["In", 0.25, 0.25, 0.2585], ["Al", 0.0, 0.5, 0.2585], ["In", 0.25, 0.75, 0.2585], ["Al", 0.5, 0.0, 0.2585], ["In", 0.75, 0.25, 0.2585], ["Al", 0.5, 0.5, 0.2585], ["In", 0.75, 0.75, 0.2585], ["As", 0.1142, 0.375, 0.2154], ["As", 0.3858, 0.125, 0.2154], ["As", 0.1142, 0.875, 0.2154], ["As", 0.3858, 0.625, 0.2154], ["As", 0.6142, 0.375, 0.2154], ["As", 0.8858, 0.125, 0.2154], ["As", 0.6142, 0.875, 0.2154], ["As", 0.8858, 0.625, 0.2154], ["Al", 0.0, 0.25, 0.1723], ["In", 0.25, 0.0, 0.1723], ["Al", 0.0, 0.75, 0.1723], ["In", 0.25, 0.5, 0.1723], ["Al", 0.5, 0.25, 0.1723], ["In", 0.75, 0.0, 0.1723], ["Al", 0.5, 0.75, 0.1723], ["In", 0.75, 0.5, 0.1723], ["As", 0.1142, 0.125, 0.1292], ["As", 0.3858, 0.375, 0.1292], ["As", 0.1142, 0.625, 0.1292], ["As", 0.3858, 0.875, 0.1292], ["As", 0.6142, 0.125, 0.1292], ["As", 0.8858, 0.375, 0.1292], ["As", 0.6142, 0.625, 0.1292], ["As", 0.8858, 0.875, 0.1292], ["Al", 0.9988, 0.9964, 0.0869], ["In", 0.2522, 0.247, 0.0855], ["Al", 0.0036, 0.4997, 0.0854], ["In", 0.25, 0.7461, 0.0829], ["Al", 0.4969, 0.0002, 0.0855], ["In", 0.7479, 0.2469, 0.0871], ["Al", 0.4986, 0.5041, 0.0846], ["In", 0.7503, 0.7466, 0.0844], ["As", 0.124, 0.3808, 0.0432], ["As", 0.371, 0.1082, 0.0399], ["As", 0.0883, 0.8572, 0.0424], ["As", 0.3902, 0.6258, 0.0367], ["As", 0.6042, 0.3638, 0.0439], ["As", 0.8845, 0.1211, 0.045], ["As", 0.6179, 0.8833, 0.043], ["As", 0.8795, 0.6094, 0.0401], ["Al", 0.0026, 0.2506, 0.0053], ["In", 0.1902, 0.0134, 0.0033], ["Al", 0.9583, 0.7498, 0.9927], ["In", 0.2821, 0.465, 0.9952], ["Al", 0.4795, 0.2491, 0.0007], ["In", 0.7783, 0.9788, 0.9993], ["Al", 0.5072, 0.7688, 0.9968], ["In", 0.7715, 0.4447, 0.0028], ["Mg", 0.6371, 0.708, 0.8588], ["Mg", 0.442, 0.6441, 0.6376], ["Mg", 0.0226, 0.9907, 0.8505], ["Mg", 0.5431, 0.0116, 0.9473], ["Mg", 0.7603, 0.291, 0.6209], ["Mg", 0.3266, 0.9201, 0.926], ["O", 0.2769, 0.5601, 0.7349], ["Mg", 0.4652, 0.9175, 0.6541], ["O", 0.8572, 0.5402, 0.6707], ["Mg", 0.3518, 0.0242, 0.7162], ["O", 0.6424, 0.2925, 0.806], ["Mg", 0.1342, 0.2121, 0.5557], ["Mg", 0.6443, 0.572, 0.9267], ["Mg", 0.7749, 0.2334, 0.8358], ["O", 0.2194, 0.7031, 0.8057], ["Mg", 0.1613, 0.8215, 0.5254], ["Mg", 0.4778, 0.5228, 0.5387], ["O", 0.1397, 0.239, 0.8362], ["Mg", 0.0322, 0.8851, 0.6005], ["O", 0.2919, 0.6659, 0.6596], ["Mg", 0.3834, 0.0873, 0.5565], ["Mg", 0.7061, 0.5777, 0.649], ["Mg", 0.973, 0.6567, 0.6804], ["O", 0.541, 0.0301, 0.687], ["Mg", 0.1723, 0.4223, 0.7381], ["Mg", 0.3649, 0.6002, 0.782], ["Mg", 0.2426, 0.0504, 0.6389], ["O", 0.9171, 0.2702, 0.6504], ["O", 0.7635, 0.8094, 0.8345], ["O", 0.5477, 0.1804, 0.9615], ["O", 0.5575, 0.5873, 0.677], ["O", 0.1188, 0.5095, 0.6216], ["Mg", 0.401, 0.8399, 0.5026], ["O", 0.5449, 0.1024, 0.5451], ["O", 0.388, 0.1722, 0.8213], ["O", 0.9264, 0.6339, 0.8229], ["O", 0.5052, 0.5856, 0.8916], ["Mg", 0.5204, 0.961, 0.8656], ["Mg", 0.0525, 0.5467, 0.9306], ["Mg", 0.1618, 0.1819, 0.7085], ["O", 0.2009, 0.9929, 0.8396], ["Mg", 0.7832, 0.8555, 0.7326], ["Mg", 0.2254, 0.3791, 0.8164], ["Mg", 0.3399, 0.8784, 0.5901], ["Mg", 0.7934, 0.0763, 0.8991], ["O", 0.2354, 0.2046, 0.9119], ["Mg", 0.2533, 0.044, 0.4907], ["Mg", 0.5189, 0.426, 0.6969], ["O", 0.7754, 0.7232, 0.4834], ["Mg", 0.262, 0.1433, 0.8595], ["O", 0.4582, 0.719, 0.7516], ["O", 0.7583, 0.6733, 0.9025], ["Mg", 0.4882, 0.1928, 0.6745], ["Mg", 0.632, 0.2892, 0.924], ["O", 0.9957, 0.1093, 0.5624], ["O", 0.504, 0.3019, 0.8881], ["Mg", 0.0751, 0.7014, 0.8348], ["O", 0.7113, 0.9882, 0.9415], ["O", 0.17, 0.6678, 0.5555], ["Mg", 0.5922, 0.0661, 0.742], ["Mg", 0.6851, 0.2998, 0.7478], ["Mg", 0.7512, 0.5621, 0.5758], ["O", 0.11, 0.9523, 0.4851], ["Mg", 0.619, 0.6828, 0.5], ["Mg", 0.8622, 0.3507, 0.9253], ["Mg", 0.0404, 0.6345, 0.5918], ["O", 0.9037, 0.3391, 0.8305], ["Mg", 0.8139, 0.0458, 0.578], ["Mg", 0.2785, 0.8301, 0.8409], ["Mg", 0.1087, 0.1032, 0.9289], ["O", 0.38, 0.3698, 0.4562], ["Mg", 0.9735, 0.99, 0.5212], ["Mg", 0.5987, 0.7666, 0.5787], ["O", 0.8431, 0.3681, 0.7403], ["O", 0.4292, 0.4467, 0.8031], ["O", 0.7149, 0.4295, 0.9438], ["Mg", 0.1883, 0.7993, 0.6583], ["Mg", 0.3258, 0.7322, 0.7129], ["O", 0.7733, 0.9131, 0.6796], ["Mg", 0.784, 0.6801, 0.7972], ["O", 0.9244, 0.3912, 0.4537], ["O", 0.073, 0.5534, 0.4754], ["O", 0.02, 0.7519, 0.6367], ["O", 0.1915, 0.9064, 0.613], ["Mg", 0.7001, 0.0637, 0.6751], ["Mg", 0.8899, 0.2174, 0.5317], ["Mg", 0.5972, 0.4603, 0.7966], ["O", 0.4497, 0.0106, 0.7597], ["O", 0.6703, 0.9311, 0.767], ["O", 0.4206, 0.5377, 0.5954], ["O", 0.1796, 0.1937, 0.6111], ["Mg", 0.6337, 0.2425, 0.5348], ["Mg", 0.4004, 0.2144, 0.9251], ["O", 0.6183, 0.6133, 0.5497], ["O", 0.3016, 0.4776, 0.5298], ["O", 0.6407, 0.1834, 0.6402], ["O", 0.909, 0.9822, 0.6212], ["O", 0.4079, 0.0294, 0.6107], ["O", 0.2897, 0.766, 0.8982], ["O", 0.976, 0.0975, 0.8938], ["O", 0.21, 0.5001, 0.9418], ["O", 0.3131, 0.1502, 0.6806], ["Mg", 0.7403, 0.9635, 0.8185], ["Mg", 0.2144, 0.5938, 0.5041], ["O", 0.0902, 0.6021, 0.879], ["O", 0.9982, 0.8374, 0.546], ["Mg", 0.9828, 0.4725, 0.5159], ["O", 0.6219, 0.0225, 0.4658], ["Mg", 0.1481, 0.1728, 0.7843], ["Mg", 0.5403, 0.2018, 0.8429], ["O", 0.634, 0.4692, 0.7392], ["Mg", 0.0342, 0.2613, 0.4693], ["O", 0.5512, 0.8227, 0.5228], ["O", 0.6405, 0.6105, 0.8117], ["Mg", 0.4431, 0.4456, 0.8649], ["Mg", 0.51, 0.8636, 0.7764], ["O", 0.762, 0.143, 0.7256], ["O", 0.6498, 0.0689, 0.8531], ["O", 0.0621, 0.545, 0.7087], ["Mg", 0.5201, 0.4049, 0.6047], ["Mg", 0.1128, 0.8022, 0.9173], ["Mg", 0.9933, 0.4875, 0.8431], ["O", 0.7675, 0.6854, 0.739], ["O", 0.0911, 0.4588, 0.791], ["O", 0.3078, 0.9367, 0.5363], ["Mg", 0.3649, 0.331, 0.5154], ["O", 0.7698, 0.2108, 0.5707], ["O", 0.7528, 0.2402, 0.4906], ["O", 0.2702, 0.7425, 0.4862], ["Mg", 0.7077, 0.8055, 0.9348], ["O", 0.9096, 0.5813, 0.5523], ["O", 0.7347, 0.7028, 0.611], ["O", 0.028, 0.3155, 0.5237], ["Mg", 0.8922, 0.2455, 0.7067], ["O", 0.0891, 0.1512, 0.9826], ["O", 0.0207, 0.8313, 0.8689], ["O", 0.0391, 0.6972, 0.955], ["O", 0.7718, 0.2395, 0.8962], ["O", 0.2814, 0.183, 0.5249], ["Mg", 0.2581, 0.5427, 0.5828], ["Mg", 0.9637, 0.3497, 0.7781], ["Mg", 0.9354, 0.9634, 0.678], ["Mg", 0.0099, 0.422, 0.6594], ["O", 0.9031, 0.3354, 0.981], ["O", 0.0802, 0.0535, 0.6765], ["O", 0.5266, 0.2586, 0.7286], ["O", 0.843, 0.8278, 0.9765], ["O", 0.1739, 0.9516, 0.9435], ["Mg", 0.632, 0.9689, 0.5246], ["O", 0.0125, 0.2024, 0.7487], ["Mg", 0.1882, 0.3635, 0.9067], ["O", 0.9503, 0.1111, 0.4763], ["Mg", 0.2756, 0.2878, 0.6483], ["Mg", 0.5966, 0.6376, 0.7333], ["O", 0.9402, 0.9361, 0.7363], ["O", 0.5887, 0.6942, 0.9629], ["Mg", 0.7767, 0.0787, 0.4745], ["Mg", 0.8943, 0.0779, 0.7617], ["O", 0.576, 0.8318, 0.8944], ["O", 0.3265, 0.8893, 0.6846], ["O", 0.3835, 0.9354, 0.4546], ["O", 0.6765, 0.9444, 0.5921], ["Mg", 0.8014, 0.5183, 0.7242], ["Mg", 0.2026, 0.5369, 0.674], ["Mg", 0.8762, 0.7362, 0.8681], ["Mg", 0.7772, 0.855, 0.6268], ["O", 0.2123, 0.0479, 0.7529], ["Mg", 0.4125, 0.28, 0.7734], ["O", 0.4686, 0.7949, 0.6141], ["O", 0.8026, 0.9938, 0.5226], ["O", 0.013, 0.3882, 0.9026], ["Mg", 0.1349, 0.6404, 0.7524], ["Mg", 0.2525, 0.5912, 0.8915], ["O", 0.4387, 0.3453, 0.6525], ["O", 0.5135, 0.5687, 0.4789], ["O", 0.6889, 0.443, 0.6129], ["O", 0.2488, 0.2941, 0.7636], ["Mg", 0.9981, 0.2466, 0.8651], ["Mg", 0.3369, 0.0213, 0.7988], ["O", 0.4254, 0.0434, 0.9064], ["Mg", 0.4649, 0.7315, 0.9175], ["O", 0.1616, 0.1525, 0.451], ["O", 0.8773, 0.0683, 0.8189], ["Mg", 0.5755, 0.0759, 0.6008], ["O", 0.4243, 0.8899, 0.8258], ["Mg", 0.0161, 0.141, 0.6248], ["O", 0.3817, 0.3301, 0.9747], ["O", 0.1602, 0.3504, 0.6847], ["O", 0.511, 0.3534, 0.5465], ["Mg", 0.8891, 0.7292, 0.5249], ["O", 0.1434, 0.7764, 0.7173], ["O", 0.4389, 0.8653, 0.9648], ["O", 0.278, 0.4429, 0.8667], ["Mg", 0.1093, 0.935, 0.7298]]}, "definitions": "The barrier for holes is the channel's valence edge less the insulator's, and that for electrons is the insulator's conduction edge less the channel's. By our own rule, the glass's valence edge passes over one filled level for every 20 anions, which in oxides usually puts it 0.2 to 0.7 eV under the highest, and with nitrogen can put it further. Its conduction edge passes over up to as many empty levels that are spread over fewer than ten atoms.", "run_times": ["r²SCAN and HSE06 on the channel's crystal in our DFT code (8 atoms): 322 s on 16 vCPUs (Intel Xeon).", "melt, quench and vibrations of the glass with PET-MAD, 6 runs (132 atoms): 2,167 to 2,276 s each on 4 vCPUs (AMD EPYC).", "r²SCAN relaxation of the glass in our DFT code, 6 runs (132 atoms): 111 to 925 s each on 16 vCPUs (AMD EPYC, Intel Xeon).", "levels of the glass in our DFT code, once with HSE06 and twice with dielectric-dependent PBE0, 6 runs (132 atoms): 323 to 548 s each on 16 vCPUs (AMD EPYC).", "melt and quench of the insulator on the channel with PET-MAD, 10 runs (282 atoms): 915 to 1,533 s each on 16 vCPUs (AMD EPYC, Intel Xeon).", "r²SCAN relaxation of the stack in our DFT code, 10 runs (282 atoms): 214 to 809 s each on 16 vCPUs (AMD EPYC, Intel Xeon)."]}